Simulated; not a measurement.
{"formula": "ZnTa2O6", "space_group": "P4_2/mnm", "property": "point defect", "of": {"defect": "interstitial H"}, "method": {"name": "HSE06 supercell at one k-point, with the atoms held where r²SCAN left them after a search in PBEsol, and corrected for its size", "program": "VASP 6.6.1, with our DFT code for the band gap and the permittivities, and pydefect 0.10.1 for the correction", "known_error": "This sort of defect wasn't checked systematically, but donors' levels deeper than 0.1 eV were 0.3 eV from measured ones on average, and anion vacancies' 0.5 eV."}, "notes": ["Charges from +1 to −1 were calculated, in a supercell of 72 atoms whose images lie 9.5 Å apart. There, at one mean-value k-point, away from Γ, VASP relaxed twelve defect structures with PBEsol, and then, with r²SCAN, the best at each charge that the defect held. A relaxation stops, often at its first step in the second functional, once it is predicted to gain under 4 meV more in the first or 8 meV in the second, and that gain is counted. One that runs out of steps may have up to 50 meV left. The size correction (after Kumagai and Oba) uses a static permittivity of 38 to 40 by axis.", "Only its likeliest places were calculated, so a lower one may have been missed. Only the nearest neighbours are listed, so longer bonds may be left out.", "In such a compound of Ta, HSE06's gap may be too wide as well as too narrow, and the levels' depths err with it.", "The remaining notes are on the crystal's structure and ground state.", "In a wide-gap oxide of Ti, V, Nb, Ta, Mo or W, the gap in r²SCAN is typically 0 to 15% below the measured edge of absorption, by our tests."], "caution": "Some of these results are doubtful; see the notes after them.", "values": {"host_band_gap_eV": 4.47, "stable_charges": null, "transition_levels": [{"charges": "+1/-1", "above_valence_band_eV": null, "below_conduction_band_eV": null}]}, "structure": {"cell": {"a": 4.739, "c": 9.188}, "sites": [["Zn", "2a", 0, 0, 0], ["Ta", "4e", 0, 0, 0.332], ["O", "4f", 0.3109, 0.3109, 0], ["O", "8j", 0.2957, 0.2957, 0.323]], "relaxed_in": "r²SCAN", "starting_structure": "a calculated one from the Materials Cloud three-dimensional crystals database, as copied in the data set Massive Atomic Diversity"}, "ground_state": {"method": "r²SCAN", "program": "our DFT code", "energy_above_hull_meV_per_atom": 7, "magnetic_order": "none"}, "notes_on_the_results": {"notes": ["VASP then ran HSE06 on three of the defect's structures and on the perfect cell, with the atoms held. Those are the states that were stable in r²SCAN or might become so, and the hybrid hasn't tested any other charge. The valence-band top is the perfect cell's highest level, moved by r²SCAN's step from its k-point to the true top, and the gap of 4.5 eV is HSE06's by our DFT code. These values leave out spin–orbit coupling, which narrows the ground state's gap by 0.02 eV.", "The study in r²SCAN has these doubts. An electron traps itself beside it by 0.40 eV, and in the perfect crystal by 0.41 eV, so the defect hardly binds it, and the energy and levels at a charge of 0 aren't counted. The hybrid ran only on its structures, so a level beside a charge of 0 isn't settled here either.", "As the Fermi level rises through the gap, the defect's charge seems to go from +1 to −1. (+1/−1) isn't settled: at a charge of 0, the study in r²SCAN, with self-interaction taken out, traps its electron, and the hybrid binds it less than that study does, and by under 0.6 eV if at all, on a structure from that study. Whatever that state's energy, the charges +1 and −1 cross 4.22 eV above the valence-band top and 0.25 eV below the conduction-band bottom, so the donor level is at least that deep. The charge of −1 may not be stable at all, since the state at a charge of 0 may lie lower.", "Counting from the valence-band top, the study from r²SCAN's energies, in the same gap, has (+1/0) at 4.07 eV; (0/−1) unsettled at 4.18 eV. That study's energy at a charge of 0 isn't plain r²SCAN's, whose self-interaction tends to spread a carrier. The trapped electron's energy is taken from its orbital, as calculated in the same structure without that carrier. Not all of that study's levels are settled.", "At a charge of +1, it has 1 O at 0.99 Å. At a charge of −1, it has 2 Ta at 1.78 Å and 4 O at 1.96 to 2.06 Å.", "With self-interaction taken out, the study in r²SCAN traps an electron 0.40 eV from the conduction-band bottom, at a charge of 0. Methods can differ by half an eV or more on such a carrier, even on one structure.", "These further numbers aren't settled. A state at a charge of 0 isn't counted, since a carrier is bound less than in r²SCAN with its self-interaction taken out. If it is counted, then by HSE06's own states, at +1, 0 and −1, the metastable (+1/0) lies 0.11 eV below the conduction-band bottom.", "The remaining notes are on the crystal's structure and ground state.", "The crystal lies 7 meV per atom above another structure of this formula, a measured one (COD 2002311) in space group Pbcn."]}, "run_times": {"this_property": ["Our DFT code, r²SCAN single point (18 atoms, 75 k-points): 10 s on 4 vCPUs (AMD EPYC).", "Our DFT code, HSE06 single point with band energies (18 atoms, 32 k-points, bands at 1 k-point): 25 s on 16 vCPUs (AMD EPYC).", "Our DFT code, r²SCAN single point with band energies (18 atoms, 108 k-points, bands at 4 k-points): 9 s on 4 vCPUs (AMD EPYC).", "Our DFT code, r²SCAN DFPT Γ-point phonons, permittivity and Born charges with their ground state (18 atoms, 75 k-points, further k-points of its own for the field's response): 22 s on 16 vCPUs (AMD EPYC).", "pydefect, finite-size charge corrections, 20 runs: 2 to 6 s each on 4 vCPUs (AMD EPYC), summing to 59 s.", "Its runs, timed or not, include those on the perfect crystal, and the semilocal search for the defect's structures."]}}